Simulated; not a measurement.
{"series": "ZnO with 24 Mg on cation sites, in a cell of 48 formula units, stress-free", "what_changes": "the dopants' arrangement", "about": "These values are gathered from the members' own records, and the series may have further members that aren't given here. A pair of members is compared in the methods that have both. The methods disagree on it if two put it in opposite orders, each by more than any stated margin, and it's otherwise too close to tell if one is within that margin. Signs are counted likewise. A percentage is null where the mean size is within the margin. Agreement between methods doesn't show that they're right.", "quantities": [{"quantity": "the rock salt phase's energy over the wurtzite phase's, in meV per formula unit", "methods_and_checks": ["DFT, from structures that the learned potential PET-MAD proposed. Each semilocal functional has its own relaxations, and any other method is a single point on those of r²SCAN+rVV10. Rock salt's cations are always quasi-random. The nearest checks against measurements follow, for r²SCAN+rVV10. The dopant's share past which rock salt is lower than wurtzite, against where it first appears in films: 33% off on 4 values (mark 25%). This missed our marks. It's 49% against 35 to 40% in AlScN, 37% against 58% in ZnMgO, and 19% against 30% in AlCrN."], "members": [{"member": "in quasi-random arrangement 1", "r²SCAN+rVV10": -54.2, "r²SCAN": -7.3, "PBEsol": -4.0, "LDA": -33.4, "HSE06": 40.6}, {"member": "in quasi-random arrangement 2", "r²SCAN+rVV10": -54.3, "r²SCAN": -7.4, "PBEsol": -4.0, "LDA": -33.4, "HSE06": 40.5}, {"member": "in quasi-random arrangement 3", "r²SCAN+rVV10": -54.2, "r²SCAN": -7.3, "PBEsol": -3.8, "LDA": -33.2, "HSE06": 40.6}, {"member": "in quasi-random arrangement 4", "r²SCAN+rVV10": -54.2, "r²SCAN": -7.3, "PBEsol": -3.9, "LDA": -33.3, "HSE06": 40.5}, {"member": "filling adjacent basal planes in turn", "r²SCAN+rVV10": -59.8, "r²SCAN": -13.5, "PBEsol": -12.1, "LDA": -41.7, "HSE06": 33.8}, {"member": "confined to every second basal plane", "r²SCAN+rVV10": -54.4, "r²SCAN": -7.3, "PBEsol": -3.8, "LDA": -33.7, "HSE06": 40.7}, {"member": "filling whole columns along c", "r²SCAN+rVV10": -53.8, "r²SCAN": -6.8, "PBEsol": -3.1, "LDA": -32.6, "HSE06": 41.2}], "agreement": {"margin": 2.0, "all methods": {"on_each_member's_sign": {"agree": 0, "disagree": 7}, "on_each_pair's_order": {"agree": 6, "disagree": 0, "too_close_to_tell": 15}}, "r²SCAN against r²SCAN+rVV10": {"on_each_member's_sign": {"agree": 7, "disagree": 0}, "on_each_pair's_order": {"agree": 6, "disagree": 0, "too_close_to_tell": 15}, "mean_difference": 46.9, "mean_absolute_difference_as_percent_of_the_mean_size": 85.2, "mean_absolute_difference_in_changes_between_members_as_percent_of_their_mean_size": null}, "PBEsol against r²SCAN+rVV10": {"on_each_member's_sign": {"agree": 7, "disagree": 0}, "on_each_pair's_order": {"agree": 6, "disagree": 0, "too_close_to_tell": 15}, "mean_difference": 50.0, "mean_absolute_difference_as_percent_of_the_mean_size": 91.0, "mean_absolute_difference_in_changes_between_members_as_percent_of_their_mean_size": null}, "LDA against r²SCAN+rVV10": {"on_each_member's_sign": {"agree": 7, "disagree": 0}, "on_each_pair's_order": {"agree": 6, "disagree": 0, "too_close_to_tell": 15}, "mean_difference": 20.5, "mean_absolute_difference_as_percent_of_the_mean_size": 37.3, "mean_absolute_difference_in_changes_between_members_as_percent_of_their_mean_size": null}, "HSE06 against r²SCAN+rVV10": {"on_each_member's_sign": {"agree": 0, "disagree": 7}, "on_each_pair's_order": {"agree": 6, "disagree": 0, "too_close_to_tell": 15}, "mean_difference": 94.7, "mean_absolute_difference_as_percent_of_the_mean_size": 172.2, "mean_absolute_difference_in_changes_between_members_as_percent_of_their_mean_size": null}}}, {"quantity": "the wurtzite phase's gap, in eV", "methods_and_checks": ["DFT, from structures that the learned potential PET-MAD proposed. Each semilocal functional has its own relaxations, and any other method is a single point on those of r²SCAN+rVV10. The gap counts a defect's level. The nearest checks against measurements follow. The HSE06 gap, against AlScN, AlBN, AlYN and ZnMgO films: 12% off on 13 values (mark 10%); the changes are 39% off; 7 of 8 go the right way. This missed our marks."], "members": [{"member": "in quasi-random arrangement 1", "r²SCAN+rVV10": 2.44, "r²SCAN": 2.48, "PBEsol": 1.86, "LDA": 1.98, "HSE06": 3.71}, {"member": "in quasi-random arrangement 2", "r²SCAN+rVV10": 2.41, "r²SCAN": 2.45, "PBEsol": 1.84, "LDA": 1.95, "HSE06": 3.7}, {"member": "in quasi-random arrangement 3", "r²SCAN+rVV10": 2.47, "r²SCAN": 2.51, "PBEsol": 1.89, "LDA": 2.01, "HSE06": 3.73}, {"member": "in quasi-random arrangement 4", "r²SCAN+rVV10": 2.42, "r²SCAN": 2.46, "PBEsol": 1.84, "LDA": 1.96, "HSE06": 3.71}, {"member": "filling adjacent basal planes in turn", "r²SCAN+rVV10": 2.1, "r²SCAN": 2.14, "PBEsol": 1.56, "LDA": 1.66, "HSE06": 3.4}, {"member": "confined to every second basal plane", "r²SCAN+rVV10": 2.29, "r²SCAN": 2.33, "PBEsol": 1.72, "LDA": 1.84, "HSE06": 3.57}, {"member": "filling whole columns along c", "r²SCAN+rVV10": 2.49, "r²SCAN": 2.53, "PBEsol": 1.91, "LDA": 2.03, "HSE06": 3.75}], "agreement": {"margin": 0.03, "all methods": {"on_each_member's_sign": {"agree": 7, "disagree": 0}, "on_each_pair's_order": {"agree": 14, "disagree": 0, "too_close_to_tell": 7}}, "r²SCAN against r²SCAN+rVV10": {"on_each_member's_sign": {"agree": 7, "disagree": 0}, "on_each_pair's_order": {"agree": 16, "disagree": 0, "too_close_to_tell": 5}, "mean_difference": 0.04, "mean_absolute_difference_as_percent_of_the_mean_size": 1.7, "mean_absolute_difference_in_changes_between_members_as_percent_of_their_mean_size": 0.0}, "PBEsol against r²SCAN+rVV10": {"on_each_member's_sign": {"agree": 7, "disagree": 0}, "on_each_pair's_order": {"agree": 16, "disagree": 0, "too_close_to_tell": 5}, "mean_difference": -0.571, "mean_absolute_difference_as_percent_of_the_mean_size": 24.1, "mean_absolute_difference_in_changes_between_members_as_percent_of_their_mean_size": 9.6}, "LDA against r²SCAN+rVV10": {"on_each_member's_sign": {"agree": 7, "disagree": 0}, "on_each_pair's_order": {"agree": 16, "disagree": 0, "too_close_to_tell": 5}, "mean_difference": -0.456, "mean_absolute_difference_as_percent_of_the_mean_size": 19.2, "mean_absolute_difference_in_changes_between_members_as_percent_of_their_mean_size": 5.1}, "HSE06 against r²SCAN+rVV10": {"on_each_member's_sign": {"agree": 7, "disagree": 0}, "on_each_pair's_order": {"agree": 14, "disagree": 0, "too_close_to_tell": 7}, "mean_difference": 1.28, "mean_absolute_difference_as_percent_of_the_mean_size": 53.9, "mean_absolute_difference_in_changes_between_members_as_percent_of_their_mean_size": 12.8}}}, {"quantity": "the barrier to uniform reversal by the layered hexagonal structure, in meV per formula unit", "methods_and_checks": ["DFT, from structures that the learned potential PET-MAD proposed. Each semilocal functional has its own relaxations, and any other method is a single point on those of r²SCAN+rVV10. A barrier is its top over the starting state, so it leaves out the larger climb from any lower structure on the way. Barriers have no measured values. The nearest checks against measurements follow, for r²SCAN+rVV10. The steepest slope of a uniform reversal's energy against its polarisation, in stress-free cells, against alloy films' coercive fields: 4.0 times as large on 9 values (mark 50%). This missed our marks. In clamped AlScN it's 6 times. Films switch by nuclei and moving walls. That slope's relative changes, against those of coercive fields: the changes are 39% off; 12 of 14 go the right way. This met our marks."], "members": [{"member": "in quasi-random arrangement 1", "r²SCAN+rVV10": 31.0, "r²SCAN": 37.6, "PBEsol": 35.4, "LDA": 31.7, "HSE06": 45.4}, {"member": "in quasi-random arrangement 2", "r²SCAN+rVV10": 31.0, "r²SCAN": 37.5, "PBEsol": 35.2, "LDA": 31.5, "HSE06": 45.2}, {"member": "in quasi-random arrangement 3", "r²SCAN+rVV10": 30.9, "r²SCAN": 37.4, "PBEsol": 35.1, "LDA": 31.5, "HSE06": 45.2}, {"member": "in quasi-random arrangement 4", "r²SCAN+rVV10": 31.1, "r²SCAN": 37.7, "PBEsol": 35.4, "LDA": 31.6, "HSE06": 45.4}, {"member": "filling adjacent basal planes in turn", "r²SCAN+rVV10": 33.0, "r²SCAN": 39.3, "PBEsol": 37.4, "LDA": 33.9, "HSE06": 46.4}, {"member": "confined to every second basal plane", "r²SCAN+rVV10": 33.2, "r²SCAN": 39.7, "PBEsol": 35.6, "LDA": 31.7, "HSE06": 48.2}, {"member": "filling whole columns along c", "r²SCAN+rVV10": 37.6, "r²SCAN": 44.4, "PBEsol": 42.0, "LDA": 38.6, "HSE06": 52.0}], "agreement": {"margin": 2.0, "all methods": {"on_each_member's_sign": {"agree": 7, "disagree": 0}, "on_each_pair's_order": {"agree": 6, "disagree": 0, "too_close_to_tell": 15}}, "r²SCAN against r²SCAN+rVV10": {"on_each_member's_sign": {"agree": 7, "disagree": 0}, "on_each_pair's_order": {"agree": 9, "disagree": 0, "too_close_to_tell": 12}, "mean_difference": 6.54, "mean_absolute_difference_as_percent_of_the_mean_size": 20.1, "mean_absolute_difference_in_changes_between_members_as_percent_of_their_mean_size": 6.8}, "PBEsol against r²SCAN+rVV10": {"on_each_member's_sign": {"agree": 7, "disagree": 0}, "on_each_pair's_order": {"agree": 7, "disagree": 0, "too_close_to_tell": 14}, "mean_difference": 4.04, "mean_absolute_difference_as_percent_of_the_mean_size": 12.4, "mean_absolute_difference_in_changes_between_members_as_percent_of_their_mean_size": 24.9}, "LDA against r²SCAN+rVV10": {"on_each_member's_sign": {"agree": 7, "disagree": 0}, "on_each_pair's_order": {"agree": 7, "disagree": 0, "too_close_to_tell": 14}, "mean_difference": 0.386, "mean_absolute_difference_as_percent_of_the_mean_size": 2.5, "mean_absolute_difference_in_changes_between_members_as_percent_of_their_mean_size": 32.1}, "HSE06 against r²SCAN+rVV10": {"on_each_member's_sign": {"agree": 7, "disagree": 0}, "on_each_pair's_order": {"agree": 10, "disagree": 0, "too_close_to_tell": 11}, "mean_difference": 14.3, "mean_absolute_difference_as_percent_of_the_mean_size": 43.9, "mean_absolute_difference_in_changes_between_members_as_percent_of_their_mean_size": 20.0}}}, {"quantity": "the barrier on the lowest free path found, in meV per formula unit", "methods_and_checks": ["DFT, from structures that the learned potential PET-MAD proposed. Each semilocal functional has its own relaxations, and any other method is a single point on those of r²SCAN+rVV10. A barrier is its top over the starting state, so it leaves out the larger climb from any lower structure on the way. On a free path the rows of atoms needn't reverse in step, so its barrier depends on the cell's size. The main method is r²SCAN+rVV10. The other methods have only the saddle that is highest in the main one. Barriers have no measured values. The nearest checks against measurements follow, for r²SCAN+rVV10. The steepest slope of a uniform reversal's energy against its polarisation, in stress-free cells, against alloy films' coercive fields: 4.0 times as large on 9 values (mark 50%). This missed our marks. In clamped AlScN it's 6 times. Films switch by nuclei and moving walls. That slope's relative changes, against those of coercive fields: the changes are 39% off; 12 of 14 go the right way. This met our marks."], "members": [{"member": "in quasi-random arrangement 1", "note": "Its rows are in step at its top.", "r²SCAN+rVV10": 31.0, "r²SCAN": 37.5, "PBEsol": 35.3, "LDA": 31.6, "HSE06": 45.2}, {"member": "in quasi-random arrangement 2", "note": "Its rows are in step at its top.", "r²SCAN+rVV10": 30.9, "r²SCAN": 37.5, "PBEsol": 35.1, "LDA": 31.4, "HSE06": 45.2}, {"member": "in quasi-random arrangement 3", "note": "Its rows are in step at its top.", "r²SCAN+rVV10": 30.8, "r²SCAN": 37.4, "PBEsol": 35.1, "LDA": 31.4, "HSE06": 45.1}, {"member": "in quasi-random arrangement 4", "note": "Its rows are in step at its top.", "r²SCAN+rVV10": 31.0, "r²SCAN": 37.6, "PBEsol": 35.3, "LDA": 31.4, "HSE06": 45.4}, {"member": "filling adjacent basal planes in turn", "note": "Its rows are in step at its top.", "r²SCAN+rVV10": 33.0, "r²SCAN": 39.2, "PBEsol": 37.3, "LDA": 33.9, "HSE06": 46.4}, {"member": "confined to every second basal plane", "note": "Its rows are in step at its top.", "r²SCAN+rVV10": 33.2, "r²SCAN": 39.6, "PBEsol": 35.5, "LDA": 31.7, "HSE06": 48.1}, {"member": "filling whole columns along c", "note": "Its rows are in step at its top.", "r²SCAN+rVV10": 37.6, "r²SCAN": 44.3, "PBEsol": 41.8, "LDA": 38.5, "HSE06": 52.0}], "agreement": {"margin": 2.0, "all methods": {"on_each_member's_sign": {"agree": 7, "disagree": 0}, "on_each_pair's_order": {"agree": 6, "disagree": 0, "too_close_to_tell": 15}}, "r²SCAN against r²SCAN+rVV10": {"on_each_member's_sign": {"agree": 7, "disagree": 0}, "on_each_pair's_order": {"agree": 9, "disagree": 0, "too_close_to_tell": 12}, "mean_difference": 6.51, "mean_absolute_difference_as_percent_of_the_mean_size": 20.0, "mean_absolute_difference_in_changes_between_members_as_percent_of_their_mean_size": 7.4}, "PBEsol against r²SCAN+rVV10": {"on_each_member's_sign": {"agree": 7, "disagree": 0}, "on_each_pair's_order": {"agree": 8, "disagree": 0, "too_close_to_tell": 13}, "mean_difference": 3.99, "mean_absolute_difference_as_percent_of_the_mean_size": 12.3, "mean_absolute_difference_in_changes_between_members_as_percent_of_their_mean_size": 23.3}, "LDA against r²SCAN+rVV10": {"on_each_member's_sign": {"agree": 7, "disagree": 0}, "on_each_pair's_order": {"agree": 8, "disagree": 0, "too_close_to_tell": 13}, "mean_difference": 0.343, "mean_absolute_difference_as_percent_of_the_mean_size": 2.4, "mean_absolute_difference_in_changes_between_members_as_percent_of_their_mean_size": 30.7}, "HSE06 against r²SCAN+rVV10": {"on_each_member's_sign": {"agree": 7, "disagree": 0}, "on_each_pair's_order": {"agree": 10, "disagree": 0, "too_close_to_tell": 11}, "mean_difference": 14.3, "mean_absolute_difference_as_percent_of_the_mean_size": 43.9, "mean_absolute_difference_in_changes_between_members_as_percent_of_their_mean_size": 18.5}}}, {"quantity": "the polarisation that reverses by the layered hexagonal structure, in μC/cm²", "methods_and_checks": ["DFT, from structures that the learned potential PET-MAD proposed. Each semilocal functional has its own relaxations, and any other method is a single point on those of r²SCAN+rVV10. The nearest checks against measurements follow, for r²SCAN+rVV10. The polarisation, against the remanent one of AlScN, AlBN, AlYN, AlGdN, GaScN and ZnMgO films: 7% off on 15 values (mark 10%); the changes are 37% off; 6 of 6 go the right way. This met our marks."], "members": [{"member": "in quasi-random arrangement 1", "r²SCAN+rVV10": 80.6, "r²SCAN": 80.6, "PBEsol": 80.6, "LDA": 82.7}, {"member": "in quasi-random arrangement 2", "r²SCAN+rVV10": 80.6, "r²SCAN": 80.6, "PBEsol": 80.6, "LDA": 82.7}, {"member": "in quasi-random arrangement 3", "r²SCAN+rVV10": 80.6, "r²SCAN": 80.5, "PBEsol": 80.6, "LDA": 82.6}, {"member": "in quasi-random arrangement 4", "r²SCAN+rVV10": 80.5, "r²SCAN": 80.3, "PBEsol": 80.5, "LDA": 82.5}, {"member": "filling adjacent basal planes in turn", "r²SCAN+rVV10": 79.8, "r²SCAN": 79.8, "PBEsol": 79.6, "LDA": 81.6}, {"member": "confined to every second basal plane", "r²SCAN+rVV10": 79.6, "r²SCAN": 79.8, "PBEsol": 79.3, "LDA": 81.1}, {"member": "filling whole columns along c", "r²SCAN+rVV10": 80.8, "r²SCAN": 80.6, "PBEsol": 80.8, "LDA": 82.8}], "agreement": {"margin": 0.3, "all methods": {"on_each_member's_sign": {"agree": 7, "disagree": 0}, "on_each_pair's_order": {"agree": 10, "disagree": 0, "too_close_to_tell": 11}}, "r²SCAN against r²SCAN+rVV10": {"on_each_member's_sign": {"agree": 7, "disagree": 0}, "on_each_pair's_order": {"agree": 10, "disagree": 0, "too_close_to_tell": 11}, "mean_difference": -0.0429, "mean_absolute_difference_as_percent_of_the_mean_size": 0.1, "mean_absolute_difference_in_changes_between_members_as_percent_of_their_mean_size": 32.1}, "PBEsol against r²SCAN+rVV10": {"on_each_member's_sign": {"agree": 7, "disagree": 0}, "on_each_pair's_order": {"agree": 10, "disagree": 0, "too_close_to_tell": 11}, "mean_difference": -0.0714, "mean_absolute_difference_as_percent_of_the_mean_size": 0.1, "mean_absolute_difference_in_changes_between_members_as_percent_of_their_mean_size": 24.5}, "LDA against r²SCAN+rVV10": {"on_each_member's_sign": {"agree": 7, "disagree": 0}, "on_each_pair's_order": {"agree": 10, "disagree": 0, "too_close_to_tell": 11}, "mean_difference": 1.93, "mean_absolute_difference_as_percent_of_the_mean_size": 2.4, "mean_absolute_difference_in_changes_between_members_as_percent_of_their_mean_size": 45.3}}}]}